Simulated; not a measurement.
{"fragment": "SiH2CH3", "formula": "SiCH5", "covered_by": "C*, 15 in the cell, or 11.1 a nm²", "face": "Mo₃Si(110)", "about": "Part of a network of reactions for the thermal atomic layer deposition of Mo3Si on itself. The slab was cut from the crystal at rev-vdW-DF2's lattice (a = 4.891 Å), and is 6.7 Å thick, with its lowest 44% of atoms held and Si outermost. In rev-vdW-DF2 it had the lowest surface energy of 15 endings of 5 low-index faces that aren't polar, each in its smallest cell, at chemical potentials midway between those of the film's equilibria with its two neighbouring solids. In rev-vdW-DF2's tests of this slab with Cl, CO and an adatom, a finer k-mesh than the energies' moved an energy of adsorption by up to 0.008 eV (0.5%), a wider cell (where the site was the same) by 0.005 eV (0.3%), and more held layers by 0.05 eV (3.1%), where the percentages are of those energies' mean size.", "method": "Plane-wave PAW DFT in our DFT code. rev-vdW-DF2 made the structures and vibrations, from starts that learned potentials proposed, and r²SCAN+rVV10, optB88-vdW and RPBE are single points on those structures. optB88-vdW is close kin to rev-vdW-DF2, so their agreement shows little. RPBE has no dispersion, so it binds large fragments too weakly, to the slab and to each other. A star marks what is adsorbed. Energies are electronic, with no zero-point energy unless they say so. PET-MAD ran with D3 dispersion. The slab is Mo48Si24, with its lowest 32 atoms held, in a cell of 1.35 nm² by 25 Å, with a dipole correction. Its k-mesh is 2×2 shifted for structures and 3×3 shifted for energies, which are extrapolated from a Gaussian smearing of 0.2 eV. Each energy had a search for lower electronic states. rev-vdW-DF2's also tested for a magnet, and the other methods have spin only where it found one. In a bond or a structure the slab's atoms are marked (s) and the layer's (l), and z is from the slab's highest atom under the layer alone. Atoms count as bonded within 1.22 times the sum of their covalent radii plus 0.1 Å, and hollows of different stacking aren't told apart. Wavenumbers are with the slab held still, so by the reduced mass the stretch of a bond to one of its atoms is too low, by up to about half where that atom is much the lighter. The layer is held still too, so the stretch of a heavy atom's bond to one of its light atoms can be several times too low. The layer's copies are spectators, and whatever the equation names is added to them. Every structure has that same count, which stay whole on the slab but are arranged anew, and its energy is taken against the layer alone, as its own search arranged it, which needn't be the lowest way. What is added can squeeze the spectators into the rest of a small cell, which can cost more than on a wide face at this coverage. Only a metal atom that is added, bare or in a complex, may bond to spectators, and not if one of its ligands is their like. Any other bond to one counts as another species, and so as another step. Whether such a layer would form, or last at a process's temperature, isn't tested here.", "the_layer_alone_in_rev-vdW-DF2": {"copies_by_their_bonds": {"C to 2 Mo and 2 Si": 6, "C to 5 Mo and 1 Si": 3, "C to 4 Mo and 1 Si": 3, "C to 3 Mo and 1 Si": 2, "C to 2 Mo and 1 Si": 1}, "copies_under_a_slab_atom": 7, "it_rebuilds_the_face": "It moves atoms of the slab by up to about 1.6 Å."}, "known_errors": ["Against 9 binding energies of H, O and small molecules on Ru, Rh and Ir, derived from measurements, the mean absolute error was 0.33 eV (29% of the mean size) in rev-vdW-DF2, 0.49 (43%) in r²SCAN+rVV10, 0.33 (29%) in optB88-vdW and 0.29 (25%) in RPBE. In rev-vdW-DF2, all of them were too strong. RPBE's error is mostly that of NH₃ and two alkanes, which it binds too weakly or not at all. In rev-vdW-DF2, 7 differences between them of over 0.2 eV (0.61 on average) were 25% off, and 100% had the right sign. So rev-vdW-DF2 missed our pass mark (0.2 eV and 25%, with differences under 50% off and 85% right in sign). Trends between faces are barely tested. No measured case had a halogen, a precursor or a large ligand, or was on Mo or a compound.", "That check is of clean faces. Among spectators only two values were checked, water's binding among O on Ru and CO's barrier to burning among O on Rh (with 0.44 of a layer, against the measured 0.5), and the mean absolute error was 0.18 eV (20% of the mean size) in rev-vdW-DF2, 0.33 (37%) in r²SCAN+rVV10, 0.18 (21%) in optB88-vdW and 0.27 (30%) in RPBE. These are too few for a pass.", "A lower arrangement may exist. A fragment that is no step's reactant has seldom had such a start.", "Of 161 random states and tops on covered faces, a search twice as long from another seed found one lower by over 0.1 eV for 29 (18%), by 1.12 eV at most, and only a higher one for 25. It found one for 1 of the 2 that had none.", "In 14 random cases with no spin in the narrower cells, VASP's r²SCAN+rVV10 gave the saddles' heights over their two ends within 0.008 eV of this program's on average (1.0% of their mean size), and 0.04 eV at worst."], "search": "The learned potential PET-MAD relaxed 120 starts, and then 64 changes to the lowest. Some were set aside, as two spectators came within bonding distance (71 starts); it bonded to a spectator (17 starts); one of the slab's atoms left its site (2 starts); it broke up (2 starts). Another learned potential relaxed the lowest again. DFT relaxed 6 of the proposed structures. The given state is from one that was taken from the path of a step.", "reaction": "CH4(g) + SiH4(g) → SiH2CH3* + 1.5 H2(g)", "its_energy_eV": {"covered": {"rev-vdW-DF2": -0.46, "r²SCAN+rVV10": -0.58, "optB88-vdW": -0.54, "RPBE": 0.09, "range": "0.67 eV, 160% of their mean size (0.12 eV without RPBE)", "signs": "differ, but only by RPBE's"}, "clean": {"rev-vdW-DF2": -1.08, "r²SCAN+rVV10": -1.2, "optB88-vdW": -0.9, "RPBE": -0.41}}, "rise_from_the_clean_face_eV": {"rev-vdW-DF2": 0.61, "r²SCAN+rVV10": 0.61, "optB88-vdW": 0.35, "RPBE": 0.5, "range": "0.26 eV, 50% of their mean size (0.26 eV without RPBE)", "signs": "agree"}, "in_rev-vdW-DF2": {"bonded": "Si to 1 Si", "bonded_on_the_clean_face": "Si to 2 Mo and 2 Si; H to 1 Mo (×2)", "bonds_to_the_slab_Å": {"Si5–Si(s)": [2.35]}, "own_bonds_Å": {"C1–H2": 1.1, "C1–H3": 1.1, "C1–H4": 1.1, "C1–Si5": 1.88, "Si5–H6": 1.5, "Si5–H7": 1.5}, "bader_charge_e": 0.21, "bader_charges_e": {"C1": -0.72, "H2": 0.03, "H3": 0.02, "H4": 0.01, "Si5": 2.16, "H6": -0.64, "H7": -0.65}, "work_function_eV": {"the_layer_alone": 4.9, "with_it": 4.64}, "wavenumbers_cm-1": "49 60 64 140 164 283 412 582 650 688 832 868 902 1230 1401 1401 2114 2147 2935 3007 3023", "to_the_nearest_spectators_Å": ["H4–C(l) 3.08", "H3–C(l) 3.19", "H4–C(l) 3.46"], "structure_Å": "C1 0.00 0.00 1.98; H2 0.54 0.30 2.89; H3 -0.99 0.47 2.00; H4 0.56 0.38 1.11; Si5 -0.16 -1.87 1.89; H6 -0.94 -2.41 3.04; H7 1.18 -2.52 1.87; Si(s) -1.24 -2.52 -0.11; C(l) 3.15 1.11 -0.39; C(l) -2.80 0.83 -0.62; C(l) -0.41 1.91 -1.83"}, "notes_on_the_results": {"doubts": ["SiH2CH3*, with the layer, moves an atom of the slab by about 1.46 Å, so it doesn't simply lie on the face as that was cut."]}, "run_times": ["a search for a fragment's layers with the learned potential PET-MAD (92 atoms): 2,992 s on 16 vCPUs (AMD EPYC).", "anneals by molecular dynamics, and relaxations with a learned potential, and not DFT (87 atoms): 135 s on one shared H100.", "relaxations with a learned potential, and not DFT, 2 runs (87 to 94 atoms): 2 s each on one shared H100.", "rev-vdW-DF2 relaxation of a slab in our DFT code, 11 runs (87 to 94 atoms): 107 to 819 s each on 16 vCPUs (AMD EPYC, Intel Xeon).", "rev-vdW-DF2 single point on a slab in our DFT code, with a search for lower electronic states, 6 runs (87 to 94 atoms): 35 to 828 s each on 16 vCPUs (AMD EPYC, Intel Xeon).", "a search for a fragment's poses with the learned potential PET-MAD (79 atoms): 223 s on 16 vCPUs (AMD EPYC).", "a search for a fragment's poses among spectators with the learned potential PET-MAD (94 atoms): 987 s on 16 vCPUs (AMD EPYC).", "r²SCAN+rVV10 single point on a slab in our DFT code, with a search for lower electronic states, 3 runs (87 to 94 atoms): 228 to 327 s each on 16 vCPUs (AMD EPYC, Intel Xeon).", "optB88-vdW single point on a slab in our DFT code, with a search for lower electronic states, 3 runs (87 to 94 atoms): 61 to 113 s each on 16 vCPUs (AMD EPYC, Intel Xeon).", "RPBE single point on a slab in our DFT code, with a search for lower electronic states, 3 runs (87 to 94 atoms): 58 to 125 s each on 16 vCPUs (AMD EPYC, Intel Xeon).", "rev-vdW-DF2 force constants of an adsorbate by finite differences in our DFT code, 2 runs (94 atoms): 521 to 604 s each on 16 vCPUs (AMD EPYC, Intel Xeon)."]}